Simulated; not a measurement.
{"formula": "Y3Rh2Pt", "space_group": "P4/mmm", "property": "orbital make-up of the electronic states", "method": {"name": "r²SCAN, with Löwdin's projections of the states", "program": "our DFT code", "known_error": "In our tests on 61 crystals, our DFT code and VASP agreed within 0.05 eV on a centre and 1 point on a share nine times in ten, but another choice of orbitals often changes a share by 10 to 60% of itself, and typically moves a centre by 0.1 eV, or by 0.3 for an early metal's d and 0.7 for a metal's p."}, "notes": ["Our DFT code projects the states on free atoms' orbitals, made orthogonal by Löwdin's method, and our own script averages over energy, so counts and shares are approximate.", "A shell's centre is the mean energy of the middle 80% of its filled states, over all its element's atoms, and its marks are the means around their 10% and 90% points. Its count includes its share of the bonds, so a formally empty shell has one too.", "Energies are from the Fermi level, and states are counted down to −12 eV, or −17 for Y 4d. A shell may have gaps between its marks, so its centre is a mean and needn't be a level. Weight in a distant band can pull a mark far out, and the centre too.", "Densities of states are of both spins, and are converged to about 5%, except beside narrow peaks and in dips. Those at the Fermi level are averaged over about 0.1 eV, so beside a steep edge they take in its tail.", "The rest of the states lies in shells that aren't named, such as most elements' outer s, or in no orbital, as between the atoms. Most metals' empty p shells aren't projected on, so their neighbours' counts and shares take in part of that weight.", "The d shell of Y is wide enough to take in part of the neighbours' states, so its weight in the filled states and at the Fermi level can be too high.", "These states are calculated without spin–orbit coupling, which would split Pt 5d."], "structure": {"cell": {"a": 3.425, "c": 10.397}, "sites": [["Y", "1a", 0, 0, 0], ["Y", "2g", 0, 0, 0.3301], ["Rh", "2h", 0.5, 0.5, 0.1658], ["Pt", "1d", 0.5, 0.5, 0.5]], "relaxed_in": "r²SCAN", "starting_structure": "a calculated one from the Alexandria database"}, "values": {"filled_shells": {"Y 4d": {"electrons_per_atom": 2.0, "centre_eV": -2.73, "lower_mark_eV": -4.5, "upper_mark_eV": -0.7}, "Rh 4d": {"electrons_per_atom": 8.4, "centre_eV": -2.46, "lower_mark_eV": -3.5, "upper_mark_eV": -1.5}, "Pt 5d": {"electrons_per_atom": 9.0, "centre_eV": -3.68, "lower_mark_eV": -4.5, "upper_mark_eV": -2.3}}, "states_at_the_fermi_level_per_eV_per_atom": 0.52, "mean_states_per_eV_per_atom_in_ranges_from_the_fermi_level": {"−1.5 to 0 eV": 0.43, "−0.3 to 0 eV": 0.42, "0 to 0.3 eV": 0.57, "0 to 1.5 eV": 0.68}, "shares_at_the_fermi_level_percent": {"Y 4d": 39, "Rh 4d": 31, "Pt 5d": 7, "the rest": 24}, "states_at_the_fermi_level_per_eV_per_atom_of_its_element": {"Y 4d": 0.4, "Rh 4d": 0.48, "Pt 5d": 0.22}}, "ground_state": {"method": "r²SCAN", "program": "our DFT code", "energy_above_hull_meV_per_atom": 26, "magnetic_order": "none"}, "notes_on_the_results": {"notes": ["Within 1.5 eV of the Fermi level the density of states, per eV and atom and averaged over about 0.1 eV, is highest (0.91) at the upper end of that range. Within 1.5 eV of the Fermi level it is lowest (0.22) at −0.45 eV."]}, "run_times": {"this_property": ["Our DFT code, r²SCAN single point with density of states (6 atoms, 400 k-points, 2,527-point k-mesh for the density of states): 35 s on 4 vCPUs (AMD EPYC)."]}}